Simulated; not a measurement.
{"material": "amorphous Si₀.₈Ta₀.₂O₂.₁ on GaSb", "family": "amorphous insulators on silicon, germanium and other cubic channels", "design": {"channel": "GaSb", "host": "Si", "guest": "Ta", "share": 0.2, "nitrogen": 0}, "what": "one periodic stack of amorphous Si₀.₈Ta₀.₂O₂.₁ and GaSb(001), with two interfaces", "formula": "Ga48Ta10O117Sb40Si40", "method": "A stack is periodic, with two abrupt interfaces on GaSb(001), and has no native oxide, interlayer, hydrogen or fixed charge. Both of the channel's faces end in Ga. The insulator has just enough extra anions to take the electrons of the faces' cut bonds. The insulator was melted and quenched between the faces by the learned potential PET-MAD, with every mass set to 25 u, under restraints that keep the channel whole, its back bonds free of anions, the anions apart and the film unpolarised. Then r²SCAN relaxed it for up to about eight steps at one k-point, with the channel's inner planes held, and lined up the two sides by the potentials at their atoms. The insulator's edges are medians over 6 cells of the glass alone, which PET-MAD quenched and r²SCAN relaxed. They are from PBE0 with 1/ε∞ of exact exchange, in one snapshot of PET-MAD's zero-point and 300 K vibrations. The channel's edges are HSE06's at r²SCAN's lattice, with the valence edge raised as spin–orbit coupling raises r²SCAN's. The code is our DFT code, but for the channel's lattice and spin–orbit shift and the glass's ε∞, which are VASP's.", "check_against_measurements": {"summary": "This method failed its check, against internal photoemission from one group on 12 channels and photoemission from seven groups on silicon. Between channels, a change in the insulator's conduction edge over the channel's valence edge was 0.68 eV off (root mean square), where 0.5 was allowed and predicting no change gives 0.70. A change of insulator was 0.69 eV off for electrons, against 0.64, and 0.87 for holes, against 0.92. Without silica, both were about twice as far off as predicting no change. Against internal photoemission, the conduction edges of insulators other than silica lay 0.5 eV too low on silicon, on average, and 0.5 eV too high on germanium. Barriers for holes were 0.7 eV too high on average, and Al₂O₃'s and HfO₂'s on silicon 0.9 to 2.3 eV too high. Nine of the alloy channels weren't compared, SiGe among them. The channel's gap, which the barrier for electrons subtracts, is unchecked, as are the density, the permittivity and the bonds.", "properties": {}}, "caveats": ["The potential feels no long-range field, and it sets where the ions near the interface end up, and so the interface's dipole. Melting eight pairs again in r²SCAN moved their mean barriers by up to 0.7 eV, and the standard errors leave that out.", "A stack has a gap if r²SCAN gives it over 0.3 eV at its one k-point. The others are averaged in, and the mean is unsound if they are the majority.", "By our own rule, a cell is partly crystallised if its cations' strongest Bragg peak is over half a perfect crystal's. Glassy ones have 0.15 to 0.4 of it, and some lie between.", "The hybrid's gaps of these glasses can miss those of real films by about 2 eV either way. Silica's is 9.9 eV against a measured 8.9 (Afanas'ev and Stesmans, 2000)."], "this_stack": {"electron_barrier_ev": 2.763, "hole_barrier_ev": 4.963, "r2scan_gap_at_one_k_point_ev": 1.164}, "mean_of_all_stacks": {"electron_barrier_ev": 2.719, "hole_barrier_ev": 5.01, "percent_with_a_gap": 90.0}, "partly_crystallised": false, "strongest_bragg_peak_of_the_cations": 0.157, "mean_atom_of_the_channel_faces": {"bonds_to_insulator_anions": 2.0, "bonds_to_insulator_cations": 0.125, "bonds_along_the_face": 0.0, "share_with_under_four_bonds": 0.125}, "largest_force_left_ev_angstrom": 0.128, "quench_ps": 13.8, "structure_from_learned_potential": {"lattice_angstrom": [[12.272, 0.0, 0.0], [0.0, 12.272, 0.0], [0.0, 0.0, 33.111]], "sites_fractional": [["Ga", 0.0107, 0.0125, 0.4626], ["Ga", 0.2596, 0.2537, 0.4616], ["Ga", 0.0602, 0.5315, 0.4465], ["Ga", 0.2433, 0.7326, 0.4651], ["Ga", 0.5354, 0.0121, 0.463], ["Ga", 0.726, 0.2421, 0.4651], ["Ga", 0.5115, 0.5215, 0.4446], ["Ga", 0.7289, 0.7063, 0.4666], ["Sb", 0.1454, 0.37, 0.4092], ["Sb", 0.3853, 0.1204, 0.4195], ["Sb", 0.1264, 0.872, 0.4202], ["Sb", 0.3767, 0.649, 0.4083], ["Sb", 0.6257, 0.3673, 0.4128], ["Sb", 0.8751, 0.1342, 0.4188], ["Sb", 0.6398, 0.8673, 0.4192], ["Sb", 0.8821, 0.6277, 0.416], ["Ga", 0.0014, 0.2508, 0.37], ["Ga", 0.2527, 0.0005, 0.3727], ["Ga", 0.9994, 0.7559, 0.3702], ["Ga", 0.2599, 0.5079, 0.3674], ["Ga", 0.4955, 0.2454, 0.3693], ["Ga", 0.7557, 0.0017, 0.3721], ["Ga", 0.5132, 0.7641, 0.3676], ["Ga", 0.7559, 0.5015, 0.3705], ["Sb", 0.125, 0.125, 0.3243], ["Sb", 0.375, 0.375, 0.3243], ["Sb", 0.125, 0.625, 0.3243], ["Sb", 0.375, 0.875, 0.3243], ["Sb", 0.625, 0.125, 0.3243], ["Sb", 0.875, 0.375, 0.3243], ["Sb", 0.625, 0.625, 0.3243], ["Sb", 0.875, 0.875, 0.3243], ["Ga", 0.0, 0.0, 0.278], ["Ga", 0.25, 0.25, 0.278], ["Ga", 0.0, 0.5, 0.278], ["Ga", 0.25, 0.75, 0.278], ["Ga", 0.5, 0.0, 0.278], ["Ga", 0.75, 0.25, 0.278], ["Ga", 0.5, 0.5, 0.278], ["Ga", 0.75, 0.75, 0.278], ["Sb", 0.125, 0.375, 0.2316], ["Sb", 0.375, 0.125, 0.2316], ["Sb", 0.125, 0.875, 0.2316], ["Sb", 0.375, 0.625, 0.2316], ["Sb", 0.625, 0.375, 0.2316], ["Sb", 0.875, 0.125, 0.2316], ["Sb", 0.625, 0.875, 0.2316], ["Sb", 0.875, 0.625, 0.2316], ["Ga", 0.0, 0.25, 0.1853], ["Ga", 0.25, 0.0, 0.1853], ["Ga", 0.0, 0.75, 0.1853], ["Ga", 0.25, 0.5, 0.1853], ["Ga", 0.5, 0.25, 0.1853], ["Ga", 0.75, 0.0, 0.1853], ["Ga", 0.5, 0.75, 0.1853], ["Ga", 0.75, 0.5, 0.1853], ["Sb", 0.125, 0.125, 0.139], ["Sb", 0.375, 0.375, 0.139], ["Sb", 0.125, 0.625, 0.139], ["Sb", 0.375, 0.875, 0.139], ["Sb", 0.625, 0.125, 0.139], ["Sb", 0.875, 0.375, 0.139], ["Sb", 0.625, 0.625, 0.139], ["Sb", 0.875, 0.875, 0.139], ["Ga", 0.994, 0.006, 0.0911], ["Ga", 0.2452, 0.2562, 0.0902], ["Ga", 0.997, 0.502, 0.0905], ["Ga", 0.2495, 0.7505, 0.0911], ["Ga", 0.4962, 0.0056, 0.0882], ["Ga", 0.746, 0.2528, 0.0928], ["Ga", 0.4893, 0.509, 0.0926], ["Ga", 0.7506, 0.7494, 0.0942], ["Sb", 0.1134, 0.3701, 0.0431], ["Sb", 0.3678, 0.1415, 0.0364], ["Sb", 0.1296, 0.8864, 0.0456], ["Sb", 0.3649, 0.6258, 0.042], ["Sb", 0.6183, 0.3839, 0.0484], ["Sb", 0.8651, 0.1307, 0.0451], ["Sb", 0.6282, 0.8723, 0.046], ["Sb", 0.8871, 0.6477, 0.0468], ["Ga", 0.0016, 0.2201, 0.9897], ["Ga", 0.2181, 0.0309, 0.9914], ["Ga", 0.0001, 0.8121, 0.9881], ["Ga", 0.2302, 0.4957, 0.9931], ["Ga", 0.4614, 0.3188, 0.9977], ["Ga", 0.7645, 0.9796, 0.9974], ["Ga", 0.5316, 0.7209, 0.0022], ["Ga", 0.7194, 0.5504, 0.0157], ["O", 0.5983, 0.0048, 0.8534], ["O", 0.9433, 0.8259, 0.5332], ["O", 0.726, 0.2616, 0.7713], ["O", 0.896, 0.1218, 0.7563], ["O", 0.6834, 0.9279, 0.7402], ["O", 0.1443, 0.8781, 0.8726], ["Si", 0.7115, 0.0604, 0.5289], ["Ta", 0.4096, 0.738, 0.9104], ["O", 0.7385, 0.1454, 0.8884], ["Si", 0.0298, 0.5111, 0.5291], ["O", 0.9718, 0.4854, 0.4872], ["O", 0.6269, 0.4423, 0.8002], ["O", 0.9242, 0.8218, 0.6504], ["O", 0.3006, 0.8132, 0.5071], ["O", 0.8779, 0.3052, 0.717], ["O", 0.1102, 0.6809, 0.7544], ["O", 0.0503, 0.3189, 0.9523], ["O", 0.7519, 0.7378, 0.5191], ["Si", 0.3816, 0.5916, 0.7764], ["Si", 0.5398, 0.595, 0.5199], ["Si", 0.9148, 0.8407, 0.7909], ["Ta", 0.4359, 0.4225, 0.9182], ["Si", 0.3462, 0.8483, 0.7671], ["Si", 0.4131, 0.7084, 0.6304], ["Si", 0.3674, 0.7458, 0.5414], ["Si", 0.0405, 0.5085, 0.6747], ["Si", 0.4024, 0.2659, 0.5406], ["O", 0.1609, 0.5609, 0.9505], ["Si", 0.2862, 0.8403, 0.6828], ["Si", 0.7151, 0.5029, 0.6563], ["O", 0.5671, 0.0199, 0.666], ["O", 0.0459, 0.0991, 0.8905], ["O", 0.8622, 0.309, 0.5867], ["O", 0.2572, 0.9842, 0.94], ["Si", 0.9115, 0.4206, 0.6058], ["O", 0.215, 0.0691, 0.6053], ["O", 0.7574, 0.3192, 0.5105], ["O", 0.8731, 0.9672, 0.8946], ["Si", 0.0567, 0.1739, 0.5222], ["Si", 0.4857, 0.0399, 0.547], ["O", 0.9194, 0.68, 0.592], ["O", 0.4613, 0.5603, 0.8118], ["Si", 0.3233, 0.2338, 0.8558], ["O", 0.5031, 0.3257, 0.5622], ["O", 0.3432, 0.3318, 0.5008], ["O", 0.2075, 0.2706, 0.6348], ["O", 0.3099, 0.304, 0.7035], ["O", 0.1569, 0.3669, 0.7623], ["O", 0.7693, 0.9472, 0.5154], ["O", 0.2546, 0.5477, 0.7854], ["Si", 0.0841, 0.7654, 0.8586], ["O", 0.0089, 0.4206, 0.6396], ["Si", 0.1917, 0.8854, 0.9197], ["O", 0.8937, 0.1425, 0.9527], ["Si", 0.6888, 0.8077, 0.7602], ["O", 0.7293, 0.1522, 0.7058], ["Si", 0.3279, 0.2648, 0.6567], ["O", 0.3931, 0.9172, 0.8828], ["O", 0.0021, 0.8638, 0.7542], ["O", 0.2941, 0.6342, 0.5407], ["O", 0.6251, 0.6172, 0.9832], ["O", 0.3535, 0.3063, 0.8952], ["O", 0.3095, 0.9299, 0.6491], ["O", 0.2838, 0.3321, 0.8252], ["O", 0.0889, 0.204, 0.5682], ["O", 0.2258, 0.1436, 0.8552], ["O", 0.9567, 0.4796, 0.5663], ["Si", 0.632, 0.7355, 0.676], ["O", 0.1736, 0.7004, 0.8306], ["O", 0.1604, 0.8326, 0.6991], ["O", 0.8159, 0.4897, 0.6259], ["Si", 0.1977, 0.1956, 0.5946], ["O", 0.0543, 0.6816, 0.8936], ["Si", 0.9211, 0.0736, 0.801], ["O", 0.4121, 0.351, 0.6381], ["O", 0.1925, 0.5883, 0.4679], ["O", 0.1672, 0.488, 0.6893], ["O", 0.0167, 0.0486, 0.5146], ["O", 0.2998, 0.2315, 0.5672], ["Si", 0.0958, 0.1312, 0.8477], ["O", 0.6163, 0.434, 0.6366], ["O", 0.4889, 0.7153, 0.5239], ["O", 0.9802, 0.7846, 0.8281], ["O", 0.1041, 0.3949, 0.8792], ["O", 0.9103, 0.3018, 0.8925], ["Si", 0.9954, 0.7272, 0.6295], ["O", 0.8299, 0.4434, 0.7756], ["O", 0.4487, 0.1518, 0.5229], ["O", 0.6129, 0.0501, 0.5605], ["O", 0.6524, 0.6202, 0.845], ["Si", 0.8083, 0.2081, 0.7383], ["O", 0.3448, 0.4459, 0.5702], ["Si", 0.8133, 0.8801, 0.6346], ["O", 0.6352, 0.7286, 0.7249], ["O", 0.8067, 0.0051, 0.6478], ["O", 0.6879, 0.9837, 0.9473], ["O", 0.0849, 0.0932, 0.9761], ["O", 0.5717, 0.534, 0.56], ["O", 0.3857, 0.7756, 0.5884], ["O", 0.4052, 0.5851, 0.9154], ["Si", 0.006, 0.7335, 0.5596], ["O", 0.0632, 0.2492, 0.825], ["O", 0.0391, 0.6326, 0.6582], ["O", 0.8963, 0.9231, 0.9763], ["O", 0.086, 0.7767, 0.5964], ["O", 0.979, 0.6792, 0.9662], ["O", 0.684, 0.6298, 0.6555], ["O", 0.9661, 0.5019, 0.9216], ["O", 0.6186, 0.7954, 0.801], ["O", 0.8742, 0.1594, 0.8326], ["Ta", 0.9734, 0.0273, 0.9356], ["Si", 0.5717, 0.5189, 0.8342], ["Si", 0.811, 0.84, 0.5402], ["O", 0.4842, 0.9539, 0.5099], ["O", 0.7486, 0.4689, 0.7016], ["Ta", 0.4925, 0.4445, 0.6029], ["O", 0.9597, 0.5011, 0.7129], ["O", 0.7577, 0.3333, 0.8446], ["O", 0.7855, 0.8597, 0.5876], ["O", 0.4137, 0.9326, 0.7949], ["Si", 0.0441, 0.6056, 0.9345], ["O", 0.3791, 0.7209, 0.7719], ["O", 0.1452, 0.4444, 0.5303], ["Ta", 0.6918, 0.0094, 0.6898], ["O", 0.6589, 0.1078, 0.4847], ["O", 0.8033, 0.1381, 0.5468], ["Ta", 0.2566, 0.4283, 0.7287], ["O", 0.9559, 0.2571, 0.5145], ["O", 0.073, 0.8858, 0.9428], ["O", 0.2622, 0.7724, 0.9224], ["O", 0.6198, 0.5983, 0.4784], ["Si", 0.12, 0.8127, 0.7454], ["O", 0.5303, 0.45, 0.8729], ["O", 0.0503, 0.0527, 0.8116], ["O", 0.6988, 0.831, 0.8748], ["O", 0.3116, 0.7241, 0.6613], ["O", 0.0644, 0.5172, 0.8094], ["O", 0.3672, 0.8718, 0.7197], ["Ta", 0.2903, 0.4909, 0.5235], ["O", 0.5181, 0.7594, 0.6536], ["Si", 0.1412, 0.6167, 0.7957], ["O", 0.15, 0.1865, 0.488], ["Si", 0.8192, 0.2338, 0.8678], ["Si", 0.3334, 0.0372, 0.6242], ["O", 0.535, 0.3441, 0.9473], ["O", 0.8621, 0.9561, 0.8042], ["O", 0.7121, 0.8373, 0.6636], ["Si", 0.8547, 0.4321, 0.7277], ["O", 0.4343, 0.5813, 0.6215], ["O", 0.3718, 0.1415, 0.6513], ["Ta", 0.7223, 0.986, 0.8939], ["Ta", 0.1354, 0.38, 0.8239], ["Si", 0.6244, 0.7512, 0.8477], ["O", 0.4982, 0.7481, 0.8633], ["O", 0.3888, 0.5165, 0.7353], ["O", 0.414, 0.0151, 0.5862], ["Si", 0.8437, 0.2631, 0.5412], ["O", 0.2157, 0.8632, 0.7739], ["O", 0.4882, 0.7832, 0.9529], ["O", 0.3531, 0.4183, 0.9709], ["O", 0.057, 0.6424, 0.5306], ["O", 0.8147, 0.7719, 0.7711], ["Ta", 0.4521, 0.001, 0.8446], ["Si", 0.0041, 0.3772, 0.9132], ["O", 0.4235, 0.1557, 0.8424], ["O", 0.4426, 0.5196, 0.4963], ["Si", 0.7363, 0.3702, 0.799]]}, "structure_after_r2scan": {"lattice_angstrom": [[12.272, 0.0, 0.0], [0.0, 12.272, 0.0], [0.0, 0.0, 33.111]], "sites_fractional": [["Ga", 0.0076, 0.0062, 0.4622], ["Ga", 0.2598, 0.2458, 0.4619], ["Ga", 0.0591, 0.5239, 0.4505], ["Ga", 0.245, 0.7257, 0.4686], ["Ga", 0.5363, 0.0025, 0.464], ["Ga", 0.7263, 0.2358, 0.4663], ["Ga", 0.5127, 0.5166, 0.4458], ["Ga", 0.7314, 0.6985, 0.4689], ["Sb", 0.1466, 0.3677, 0.4109], ["Sb", 0.3875, 0.1146, 0.4205], ["Sb", 0.1266, 0.8649, 0.4225], ["Sb", 0.3781, 0.6455, 0.4106], ["Sb", 0.6253, 0.3627, 0.4142], ["Sb", 0.8749, 0.1313, 0.4195], ["Sb", 0.6427, 0.8609, 0.4204], ["Sb", 0.8853, 0.6228, 0.4179], ["Ga", 0.0013, 0.2504, 0.3703], ["Ga", 0.2511, 0.9972, 0.3732], ["Ga", 0.9982, 0.7539, 0.3707], ["Ga", 0.259, 0.5068, 0.368], ["Ga", 0.4937, 0.2432, 0.3693], ["Ga", 0.7548, 0.9996, 0.3721], ["Ga", 0.5119, 0.7626, 0.3682], ["Ga", 0.7553, 0.4999, 0.3712], ["Sb", 0.125, 0.125, 0.3243], ["Sb", 0.375, 0.375, 0.3243], ["Sb", 0.125, 0.625, 0.3243], ["Sb", 0.375, 0.875, 0.3243], ["Sb", 0.625, 0.125, 0.3243], ["Sb", 0.875, 0.375, 0.3243], ["Sb", 0.625, 0.625, 0.3243], ["Sb", 0.875, 0.875, 0.3243], ["Ga", 0.0, 0.0, 0.278], ["Ga", 0.25, 0.25, 0.278], ["Ga", 0.0, 0.5, 0.278], ["Ga", 0.25, 0.75, 0.278], ["Ga", 0.5, 0.0, 0.278], ["Ga", 0.75, 0.25, 0.278], ["Ga", 0.5, 0.5, 0.278], ["Ga", 0.75, 0.75, 0.278], ["Sb", 0.125, 0.375, 0.2316], ["Sb", 0.375, 0.125, 0.2316], ["Sb", 0.125, 0.875, 0.2316], ["Sb", 0.375, 0.625, 0.2316], ["Sb", 0.625, 0.375, 0.2316], ["Sb", 0.875, 0.125, 0.2316], ["Sb", 0.625, 0.875, 0.2316], ["Sb", 0.875, 0.625, 0.2316], ["Ga", 0.0, 0.25, 0.1853], ["Ga", 0.25, 0.0, 0.1853], ["Ga", 0.0, 0.75, 0.1853], ["Ga", 0.25, 0.5, 0.1853], ["Ga", 0.5, 0.25, 0.1853], ["Ga", 0.75, 0.0, 0.1853], ["Ga", 0.5, 0.75, 0.1853], ["Ga", 0.75, 0.5, 0.1853], ["Sb", 0.125, 0.125, 0.139], ["Sb", 0.375, 0.375, 0.139], ["Sb", 0.125, 0.625, 0.139], ["Sb", 0.375, 0.875, 0.139], ["Sb", 0.625, 0.125, 0.139], ["Sb", 0.875, 0.375, 0.139], ["Sb", 0.625, 0.625, 0.139], ["Sb", 0.875, 0.875, 0.139], ["Ga", 0.9961, 0.0035, 0.0924], ["Ga", 0.2461, 0.2544, 0.0906], ["Ga", 0.9983, 0.5008, 0.0918], ["Ga", 0.2507, 0.7494, 0.0925], ["Ga", 0.4938, 0.0076, 0.0894], ["Ga", 0.7466, 0.2514, 0.094], ["Ga", 0.4902, 0.5071, 0.0931], ["Ga", 0.7472, 0.7518, 0.0953], ["Sb", 0.1094, 0.3651, 0.0446], ["Sb", 0.3666, 0.1363, 0.0371], ["Sb", 0.1285, 0.8796, 0.0481], ["Sb", 0.3607, 0.6203, 0.0434], ["Sb", 0.6205, 0.3807, 0.0494], ["Sb", 0.8611, 0.1234, 0.0471], ["Sb", 0.6216, 0.8709, 0.048], ["Sb", 0.8851, 0.6468, 0.0496], ["Ga", 0.0001, 0.2087, 0.9942], ["Ga", 0.2167, 0.0194, 0.9946], ["Ga", 0.9943, 0.7944, 0.994], ["Ga", 0.2307, 0.4865, 0.9962], ["Ga", 0.4622, 0.3126, 0.0013], ["Ga", 0.7632, 0.9694, 0.0006], ["Ga", 0.5264, 0.7163, 0.0064], ["Ga", 0.721, 0.5481, 0.0183], ["O", 0.5913, 0.9818, 0.8594], ["O", 0.9418, 0.8198, 0.5392], ["O", 0.7242, 0.2381, 0.7762], ["O", 0.8917, 0.0999, 0.7594], ["O", 0.6831, 0.9109, 0.7441], ["O", 0.1374, 0.8607, 0.8776], ["Si", 0.7099, 0.0539, 0.5303], ["Ta", 0.4055, 0.7274, 0.9142], ["O", 0.7395, 0.125, 0.8912], ["Si", 0.032, 0.5052, 0.5333], ["O", 0.9697, 0.4839, 0.4921], ["O", 0.6215, 0.4192, 0.8038], ["O", 0.9148, 0.8076, 0.6554], ["O", 0.299, 0.8051, 0.512], ["O", 0.8731, 0.2842, 0.7211], ["O", 0.111, 0.6658, 0.758], ["O", 0.0487, 0.3012, 0.955], ["O", 0.7537, 0.7276, 0.5219], ["Si", 0.3783, 0.5779, 0.7774], ["Si", 0.5396, 0.5864, 0.5217], ["Si", 0.9112, 0.8227, 0.7947], ["Ta", 0.4321, 0.4118, 0.9216], ["Si", 0.3412, 0.8349, 0.7685], ["Si", 0.4088, 0.6937, 0.6334], ["Si", 0.3679, 0.7358, 0.5448], ["Si", 0.0327, 0.4927, 0.6782], ["Si", 0.3983, 0.2559, 0.541], ["O", 0.161, 0.5421, 0.9521], ["Si", 0.2804, 0.8296, 0.6843], ["Si", 0.7106, 0.4851, 0.6582], ["O", 0.5529, 0.9995, 0.6737], ["O", 0.0399, 0.0851, 0.8943], ["O", 0.862, 0.2996, 0.5875], ["O", 0.2511, 0.9712, 0.9432], ["Si", 0.9102, 0.4085, 0.608], ["O", 0.2155, 0.0551, 0.6036], ["O", 0.7539, 0.311, 0.5127], ["O", 0.8731, 0.9452, 0.9005], ["Si", 0.0549, 0.1653, 0.5223], ["Si", 0.4855, 0.0291, 0.548], ["O", 0.9146, 0.6694, 0.5958], ["O", 0.4659, 0.5524, 0.8109], ["Si", 0.3209, 0.2159, 0.8625], ["O", 0.4998, 0.3115, 0.5641], ["O", 0.3437, 0.3242, 0.5019], ["O", 0.2019, 0.2517, 0.6361], ["O", 0.3065, 0.2831, 0.7039], ["O", 0.1668, 0.3495, 0.7658], ["O", 0.7667, 0.9384, 0.5193], ["O", 0.2564, 0.5343, 0.7915], ["Si", 0.0788, 0.7485, 0.8622], ["O", 0.0025, 0.4033, 0.6439], ["Si", 0.1865, 0.8689, 0.9244], ["O", 0.8893, 0.1238, 0.9574], ["Si", 0.6859, 0.7896, 0.7634], ["O", 0.7207, 0.1325, 0.7105], ["Si", 0.324, 0.2493, 0.6561], ["O", 0.3837, 0.8959, 0.8862], ["O", 0.9992, 0.8466, 0.7586], ["O", 0.2967, 0.6237, 0.5447], ["O", 0.6232, 0.6164, 0.9884], ["O", 0.3528, 0.2858, 0.9024], ["O", 0.3021, 0.9203, 0.6512], ["O", 0.285, 0.3152, 0.8318], ["O", 0.0833, 0.1903, 0.5694], ["O", 0.2206, 0.1288, 0.8621], ["O", 0.9639, 0.4743, 0.5721], ["Si", 0.628, 0.7175, 0.6795], ["O", 0.1694, 0.685, 0.8347], ["O", 0.1556, 0.8198, 0.702], ["O", 0.8135, 0.4749, 0.6289], ["Si", 0.194, 0.1821, 0.5941], ["O", 0.0493, 0.6655, 0.8975], ["Si", 0.9199, 0.0555, 0.8042], ["O", 0.4053, 0.3403, 0.6394], ["O", 0.1952, 0.579, 0.4739], ["O", 0.1597, 0.4726, 0.6923], ["O", 0.0152, 0.0406, 0.5145], ["O", 0.2961, 0.226, 0.5688], ["Si", 0.092, 0.1171, 0.8516], ["O", 0.6102, 0.4202, 0.6386], ["O", 0.4901, 0.7067, 0.5282], ["O", 0.9743, 0.766, 0.8322], ["O", 0.103, 0.3782, 0.8822], ["O", 0.9072, 0.2845, 0.8962], ["Si", 0.9872, 0.7138, 0.6341], ["O", 0.823, 0.4238, 0.7782], ["O", 0.4416, 0.1392, 0.5249], ["O", 0.6115, 0.0459, 0.5624], ["O", 0.6518, 0.6007, 0.848], ["Si", 0.8036, 0.1869, 0.7418], ["O", 0.345, 0.4371, 0.5703], ["Si", 0.8056, 0.8657, 0.6376], ["O", 0.6319, 0.7113, 0.7285], ["O", 0.7964, 0.9903, 0.6513], ["O", 0.687, 0.9647, 0.9501], ["O", 0.0816, 0.0805, 0.9813], ["O", 0.5688, 0.5232, 0.5621], ["O", 0.3853, 0.7646, 0.5924], ["O", 0.4033, 0.5738, 0.9214], ["Si", 0.0038, 0.7256, 0.5646], ["O", 0.0638, 0.2346, 0.8279], ["O", 0.0258, 0.6188, 0.664], ["O", 0.895, 0.9101, 0.9826], ["O", 0.0807, 0.7652, 0.6032], ["O", 0.9845, 0.6599, 0.9715], ["O", 0.6842, 0.6132, 0.6602], ["O", 0.9642, 0.4841, 0.9256], ["O", 0.6165, 0.7782, 0.8045], ["O", 0.8755, 0.1435, 0.8356], ["Ta", 0.9727, 0.0124, 0.9402], ["Si", 0.568, 0.5028, 0.8357], ["Si", 0.8085, 0.831, 0.5433], ["O", 0.4884, 0.9428, 0.5114], ["O", 0.7427, 0.4465, 0.7036], ["Ta", 0.4874, 0.4323, 0.603], ["O", 0.9551, 0.4807, 0.7174], ["O", 0.7547, 0.3155, 0.8482], ["O", 0.778, 0.845, 0.5909], ["O", 0.4094, 0.9146, 0.798], ["Si", 0.0433, 0.5877, 0.9376], ["O", 0.3725, 0.7071, 0.7727], ["O", 0.1451, 0.4357, 0.534], ["Ta", 0.6826, 0.9907, 0.6933], ["O", 0.6585, 0.1006, 0.4867], ["O", 0.8035, 0.1293, 0.5486], ["Ta", 0.2561, 0.4086, 0.7283], ["O", 0.9548, 0.2499, 0.5153], ["O", 0.0702, 0.8702, 0.9491], ["O", 0.2579, 0.7577, 0.9289], ["O", 0.621, 0.5913, 0.4813], ["Si", 0.1173, 0.7975, 0.7483], ["O", 0.5186, 0.4385, 0.8743], ["O", 0.0491, 0.037, 0.8155], ["O", 0.7031, 0.8093, 0.8777], ["O", 0.307, 0.7122, 0.6643], ["O", 0.0649, 0.5006, 0.8122], ["O", 0.3603, 0.8621, 0.7216], ["Ta", 0.2883, 0.4842, 0.5233], ["O", 0.5125, 0.7406, 0.6589], ["Si", 0.1416, 0.6012, 0.7991], ["O", 0.1528, 0.1818, 0.4908], ["Si", 0.8178, 0.2158, 0.8706], ["Si", 0.3315, 0.0228, 0.6238], ["O", 0.5369, 0.3444, 0.9511], ["O", 0.8609, 0.9382, 0.8095], ["O", 0.7053, 0.8218, 0.6673], ["Si", 0.8483, 0.4117, 0.7301], ["O", 0.4291, 0.5669, 0.625], ["O", 0.3703, 0.127, 0.651], ["Ta", 0.7232, 0.9645, 0.897], ["Ta", 0.1381, 0.3647, 0.827], ["Si", 0.6248, 0.732, 0.8508], ["O", 0.5011, 0.7327, 0.8685], ["O", 0.3825, 0.5017, 0.7368], ["O", 0.4168, 0.998, 0.5877], ["Si", 0.8428, 0.2541, 0.5418], ["O", 0.2114, 0.8495, 0.7772], ["O", 0.4815, 0.7753, 0.9567], ["O", 0.3524, 0.4063, 0.9758], ["O", 0.0595, 0.6366, 0.5362], ["O", 0.8111, 0.754, 0.7753], ["Ta", 0.4466, 0.9797, 0.8484], ["Si", 0.0025, 0.3601, 0.9159], ["O", 0.4187, 0.134, 0.8494], ["O", 0.4418, 0.5143, 0.4977], ["Si", 0.7323, 0.3496, 0.8022]]}, "definitions": "The barrier for holes is the channel's valence edge less the insulator's, and that for electrons is the insulator's conduction edge less the channel's. By our own rule, the glass's valence edge passes over one filled level for every 20 anions, which in oxides usually puts it 0.2 to 0.7 eV under the highest, and with nitrogen can put it further. Its conduction edge passes over up to as many empty levels that are spread over fewer than ten atoms.", "run_times": ["r²SCAN and HSE06 on the channel's crystal in our DFT code (8 atoms): 64 s on 16 vCPUs (AMD EPYC).", "melt, quench and vibrations of the glass with PET-MAD, 6 runs (124 atoms): 1,035 to 2,204 s each on 4 vCPUs (AMD EPYC, Intel Xeon).", "r²SCAN relaxation of the glass in our DFT code, 6 runs (124 atoms): 179 to 843 s each on 16 vCPUs (AMD EPYC).", "levels of the glass in our DFT code, once with HSE06 and twice with dielectric-dependent PBE0, 6 runs (124 atoms): 319 to 1,192 s each on 16 vCPUs (AMD EPYC, Intel Xeon).", "melt and quench of the insulator on the channel with PET-MAD, 10 runs (255 atoms): 961 to 4,937 s each on 16 vCPUs (AMD EPYC, Intel Xeon).", "r²SCAN relaxation of the stack in our DFT code, 10 runs (255 atoms): 377 to 817 s each on 16 vCPUs (AMD EPYC, Intel Xeon)."]}